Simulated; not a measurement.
{"formula": "Ag2BeSnSe4", "space_group": "I-4", "property": "point defect", "of": {"defect": "Ag vacancy", "site": ["Ag", "2a", 0, 0, 0]}, "method": {"name": "DD-RSH-CAM supercell at one k-point, with the atoms held where r²SCAN+rVV10 left them after a search in PBEsol, and corrected for its size", "program": "VASP 6.6.1, with our DFT code for the band gap and the permittivities, and pydefect 0.10.1 for the correction", "known_error": "This sort of defect wasn't checked systematically, but donors' levels deeper than 0.1 eV were 0.4 eV from measured ones on average, and anion vacancies' 0.2 eV."}, "notes": ["Charges from +1 to −1 were calculated, in a supercell of 48 atoms whose images lie 10.9 Å apart. There, at one mean-value k-point, away from Γ, VASP relaxed seven defect structures with PBEsol, and then, with r²SCAN+rVV10, the best at each charge that the defect held. A relaxation stops, often at its first step in the second functional, once it is predicted to gain under 4 meV more in the first or 8 meV in the second, and that gain is counted. One that runs out of steps may have up to 50 meV left. The size correction (after Kumagai and Oba) uses a static permittivity of 10.9 to 11.1 by axis. Of two sites it is on the one that is lowest at a charge of −1, by 0.08 eV in PBEsol. Its other charges were started only there, and on another site its levels may differ.", "A shallow level's depth isn't the hybrid's own, since the model takes its mass and permittivity from the study in r²SCAN.", "The remaining notes are on the crystal's structure and ground state.", "r²SCAN+rVV10 puts Cu's and Ag's filled d levels too high, so such a compound's gap is typically 0.6 to 1.1 eV too narrow, and can close."], "caution": "Some of these results are doubtful; see the notes after them.", "values": {"host_band_gap_eV": 1.77, "stable_charges": [0, -1], "transition_levels": [{"charges": "0/-1", "above_valence_band_eV": 0.06, "below_conduction_band_eV": 1.71, "kind": "shallow acceptor"}]}, "structure": {"cell": {"a": 5.965, "c": 10.844}, "sites": [["Ag", "2a", 0, 0, 0], ["Ag", "2c", 0, 0.5, 0.25], ["Be", "2b", 0, 0, 0.5], ["Sn", "2d", 0, 0.5, 0.75], ["Se", "8g", 0.2159, 0.227, 0.6127]], "relaxed_in": "r²SCAN+rVV10", "starting_structure": "a calculated one from the Alexandria database"}, "ground_state": {"method": "r²SCAN+rVV10", "program": "our DFT code", "energy_above_hull_meV_per_atom": 15, "magnetic_order": "none"}, "notes_on_the_results": {"notes": ["VASP then ran DD-RSH-CAM on two of the defect's structures and on the perfect cell, with the atoms held. Those are the states that were stable in r²SCAN or might become so, and the hybrid hasn't tested any other charge. The valence-band top is the perfect cell's highest level, moved by r²SCAN's step from its k-point to the true top, and the gap of 1.8 eV is DD-RSH-CAM's by our DFT code. These values leave out spin–orbit coupling, which narrows the ground state's gap by 0.04 eV. DD-RSH-CAM's share of exact exchange falls from 100% at short range to 12% at long range, which is the inverse of the crystal's electronic permittivity, and is half way between at 0.4 Å.", "As the Fermi level rises through the gap, the defect's charge goes from 0 to −1. (0/−1) is shallow: no deeper state of its hole was found, and a hydrogen-like model with a calculated band mass of 0.56 free-electron masses binds it by roughly 0.063 eV. No positive state was found to be stable in the gap.", "Counting from the valence-band top, the study from r²SCAN+rVV10's energies, in HSE06's gap of 1.4 eV, has (0/−1) shallow, about 0.063 eV from the valence-band top by a hydrogen-like model.", "At a charge of −1, its 4 nearest Se (at first 2.65 Å away) move about 0.2 Å inwards.", "In DD-RSH-CAM some of the charge is in a band at a charge of 0, so that state is left out.", "These further numbers aren't settled. A state at a charge of 0 isn't counted, since some of the charge is in a band. If it is counted, then by DD-RSH-CAM's own states, at 0 and −1, (0/−1) lies 0.16 eV above the valence-band top. The energy of so spread a hole depends on the cell. At its one k-point, the perfect crystal's highest filled level lies 0.13 eV below the valence-band top, and the hole gains up to 0.21 eV by exchange with itself."]}, "run_times": {"this_property": ["Our DFT code, r²SCAN DFPT permittivity and Born charges with their ground state (8 atoms, 128 k-points, 9×9×9 k-mesh for the density and further k-points of its own for the field's response): 70 s on 16 vCPUs (AMD EPYC).", "Our DFT code, RPA@r²SCAN dielectric matrix at one q-point with its ground state (8 atoms, 4 k-points, 805 empty bands, 150 eV screening cutoff): 19 s on 16 vCPUs (AMD EPYC).", "Our DFT code, DD-RSH-CAM single point (8 atoms, 75 k-points): 50 s on 16 vCPUs (AMD EPYC).", "Our DFT code, DD-RSH-CAM's screened stand-in single point with band energies (8 atoms, 75 k-points, bands at 2 k-points): 63 s on 16 vCPUs (AMD EPYC).", "Our DFT code, r²SCAN single point, 2 runs (8 atoms): 10 s (4×4×4 k-mesh) and 19 s (200 k-points) on 4 vCPUs (AMD EPYC).", "Our DFT code, r²SCAN single point with band energies, 3 runs (8 atoms): from 12 s (5×5×5 k-mesh, bands at 4 k-points) to 32 s (128 k-points, bands at 97 k-points) on 4 vCPUs (AMD EPYC), summing to 59 s.", "Our DFT code, HSE06 single point with band energies (8 atoms, 75 k-points, bands at 2 k-points): 68 s on 16 vCPUs (AMD EPYC).", "Our DFT code, r²SCAN DFPT Γ-point phonons, permittivity and Born charges with their ground state (8 atoms, 128 k-points, 9×9×9 k-mesh for the density and further k-points of its own for the field's response): 1.9 min on 16 vCPUs (AMD EPYC).", "pydefect, finite-size charge corrections, 7 runs: 2 to 3 s each on 4 vCPUs, summing to 16 s.", "Its runs, timed or not, include those on the perfect crystal, and the semilocal search for the defect's structures."]}}